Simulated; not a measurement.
{"material": "amorphous Al₀.₆Zr₀.₄O₁.₇ on Ge", "family": "amorphous insulators on silicon, germanium and other cubic channels", "design": {"channel": "Ge", "host": "Al", "guest": "Zr", "share": 0.4, "nitrogen": 0}, "what": "one periodic stack of amorphous Al₀.₆Zr₀.₄O₁.₇ and Ge(001), with two interfaces", "formula": "Al30Zr20Ge88O101", "method": "A stack is periodic, with two abrupt interfaces on Ge(001), and has no native oxide, interlayer, hydrogen or fixed charge. The insulator has just enough extra anions to take the electrons of the faces' cut bonds. The insulator was melted and quenched between the faces by the learned potential PET-MAD, with every mass set to 25 u, under restraints that keep the channel whole, its back bonds free of anions, the anions apart and the film unpolarised. Then r²SCAN relaxed it for up to about eight steps at one k-point, with the channel's inner planes held, and lined up the two sides by the potentials at their atoms. The insulator's edges are medians over 6 cells of the glass alone, which PET-MAD quenched and r²SCAN relaxed. They are from PBE0 with 1/ε∞ of exact exchange, in one snapshot of PET-MAD's zero-point and 300 K vibrations. The channel's edges are HSE06's at r²SCAN's lattice, with the valence edge raised as spin–orbit coupling raises r²SCAN's. The code is our DFT code, but for the channel's lattice and spin–orbit shift and the glass's ε∞, which are VASP's.", "check_against_measurements": {"summary": "This method failed its check, against internal photoemission from one group on 12 channels and photoemission from seven groups on silicon. Between channels, a change in the insulator's conduction edge over the channel's valence edge was 0.68 eV off (root mean square), where 0.5 was allowed and predicting no change gives 0.70. A change of insulator was 0.69 eV off for electrons, against 0.64, and 0.87 for holes, against 0.92. Without silica, both were about twice as far off as predicting no change. Against internal photoemission, the conduction edges of insulators other than silica lay 0.5 eV too low on silicon, on average, and 0.5 eV too high on germanium. Barriers for holes were 0.7 eV too high on average, and Al₂O₃'s and HfO₂'s on silicon 0.9 to 2.3 eV too high. Nine of the alloy channels weren't compared, SiGe among them. The channel's gap, which the barrier for electrons subtracts, is unchecked, as are the density, the permittivity and the bonds.", "properties": {}}, "caveats": ["The potential feels no long-range field, and it sets where the ions near the interface end up, and so the interface's dipole. Melting eight pairs again in r²SCAN moved their mean barriers by up to 0.7 eV, and the standard errors leave that out.", "A stack has a gap if r²SCAN gives it over 0.3 eV at its one k-point. The others are averaged in, and the mean is unsound if they are the majority.", "By our own rule, a cell is partly crystallised if its cations' strongest Bragg peak is over half a perfect crystal's. Glassy ones have 0.15 to 0.4 of it, and some lie between.", "The hybrid's gaps of these glasses can miss those of real films by about 2 eV either way. Silica's is 9.9 eV against a measured 8.9 (Afanas'ev and Stesmans, 2000)."], "against_photoemission": "This very pair wasn't compared. In the check's Al₂O₃ on Ge, the insulator's conduction edge over the channel's valence edge is 0.58 eV above one group's measured value, and the barrier for holes is 0.48 eV above what follows from that group's gap of the insulator. This design may miss by another amount.", "this_stack": {"electron_barrier_ev": 3.737, "hole_barrier_ev": 2.282, "r2scan_gap_at_one_k_point_ev": 0.421}, "mean_of_all_stacks": {"electron_barrier_ev": 2.967, "hole_barrier_ev": 3.052, "percent_with_a_gap": 90.0}, "partly_crystallised": false, "strongest_bragg_peak_of_the_cations": 0.273, "mean_atom_of_the_channel_faces": {"bonds_to_insulator_anions": 1.938, "bonds_to_insulator_cations": 0.0, "bonds_along_the_face": 0.125, "share_with_under_four_bonds": 0.0}, "largest_force_left_ev_angstrom": 0.094, "quench_ps": 13.8, "structure_from_learned_potential": {"lattice_angstrom": [[11.361, 0.0, 0.0], [0.0, 11.361, 0.0], [0.0, 0.0, 31.808]], "sites_fractional": [["Ge", 0.0624, 0.0596, 0.447], ["Ge", 0.2284, 0.2133, 0.4448], ["Ge", 0.999, 0.481, 0.4442], ["Ge", 0.2675, 0.7733, 0.4443], ["Ge", 0.4862, 0.9761, 0.4431], ["Ge", 0.7886, 0.2687, 0.4483], ["Ge", 0.5237, 0.5311, 0.4454], ["Ge", 0.7453, 0.7341, 0.438], ["Ge", 0.1355, 0.3684, 0.401], ["Ge", 0.3789, 0.1229, 0.4008], ["Ge", 0.1272, 0.8878, 0.4028], ["Ge", 0.3772, 0.6297, 0.4008], ["Ge", 0.632, 0.3743, 0.4061], ["Ge", 0.8922, 0.1277, 0.4028], ["Ge", 0.6306, 0.8768, 0.3983], ["Ge", 0.8863, 0.6185, 0.3987], ["Ge", 0.0046, 0.2537, 0.3559], ["Ge", 0.2532, 0.002, 0.356], ["Ge", 0.0048, 0.7559, 0.3583], ["Ge", 0.2534, 0.5017, 0.358], ["Ge", 0.5048, 0.2536, 0.3595], ["Ge", 0.758, 0.0065, 0.3584], ["Ge", 0.5019, 0.7524, 0.3559], ["Ge", 0.7508, 0.4977, 0.3575], ["Ge", 0.125, 0.125, 0.3125], ["Ge", 0.375, 0.375, 0.3125], ["Ge", 0.125, 0.625, 0.3125], ["Ge", 0.375, 0.875, 0.3125], ["Ge", 0.625, 0.125, 0.3125], ["Ge", 0.875, 0.375, 0.3125], ["Ge", 0.625, 0.625, 0.3125], ["Ge", 0.875, 0.875, 0.3125], ["Ge", 0.0, 0.0, 0.2679], ["Ge", 0.25, 0.25, 0.2679], ["Ge", 0.0, 0.5, 0.2679], ["Ge", 0.25, 0.75, 0.2679], ["Ge", 0.5, 0.0, 0.2679], ["Ge", 0.75, 0.25, 0.2679], ["Ge", 0.5, 0.5, 0.2679], ["Ge", 0.75, 0.75, 0.2679], ["Ge", 0.125, 0.375, 0.2232], ["Ge", 0.375, 0.125, 0.2232], ["Ge", 0.125, 0.875, 0.2232], ["Ge", 0.375, 0.625, 0.2232], ["Ge", 0.625, 0.375, 0.2232], ["Ge", 0.875, 0.125, 0.2232], ["Ge", 0.625, 0.875, 0.2232], ["Ge", 0.875, 0.625, 0.2232], ["Ge", 0.0, 0.25, 0.1786], ["Ge", 0.25, 0.0, 0.1786], ["Ge", 0.0, 0.75, 0.1786], ["Ge", 0.25, 0.5, 0.1786], ["Ge", 0.5, 0.25, 0.1786], ["Ge", 0.75, 0.0, 0.1786], ["Ge", 0.5, 0.75, 0.1786], ["Ge", 0.75, 0.5, 0.1786], ["Ge", 0.125, 0.125, 0.1339], ["Ge", 0.375, 0.375, 0.1339], ["Ge", 0.125, 0.625, 0.1339], ["Ge", 0.375, 0.875, 0.1339], ["Ge", 0.625, 0.125, 0.1339], ["Ge", 0.875, 0.375, 0.1339], ["Ge", 0.625, 0.625, 0.1339], ["Ge", 0.875, 0.875, 0.1339], ["Ge", 0.9979, 0.0042, 0.0871], ["Ge", 0.2459, 0.2564, 0.0874], ["Ge", 0.0008, 0.5016, 0.0886], ["Ge", 0.2505, 0.7484, 0.0888], ["Ge", 0.5033, 0.0022, 0.0908], ["Ge", 0.7482, 0.2514, 0.0879], ["Ge", 0.5013, 0.5009, 0.0859], ["Ge", 0.7493, 0.7511, 0.0878], ["Ge", 0.1257, 0.3872, 0.0405], ["Ge", 0.3807, 0.1299, 0.0486], ["Ge", 0.1235, 0.8735, 0.0455], ["Ge", 0.3771, 0.6308, 0.0417], ["Ge", 0.6273, 0.3737, 0.0406], ["Ge", 0.8718, 0.131, 0.0409], ["Ge", 0.6254, 0.8815, 0.0445], ["Ge", 0.8889, 0.6382, 0.0437], ["Ge", 0.9842, 0.2733, 0.9956], ["Ge", 0.2668, 0.9919, 0.0082], ["Ge", 0.0059, 0.7639, 0.9924], ["Ge", 0.228, 0.5398, 0.9962], ["Ge", 0.5126, 0.2273, 0.9986], ["Ge", 0.7667, 0.981, 0.9972], ["Ge", 0.4735, 0.7896, 0.0006], ["Ge", 0.7813, 0.4914, 0.004], ["O", 0.2772, 0.141, 0.8971], ["O", 0.4609, 0.2758, 0.9496], ["O", 0.3045, 0.1104, 0.6491], ["Al", 0.4776, 0.2941, 0.6068], ["Al", 0.9289, 0.4784, 0.8447], ["O", 0.3164, 0.4253, 0.5586], ["Al", 0.1379, 0.1063, 0.9243], ["Al", 0.7078, 0.5604, 0.7636], ["O", 0.2309, 0.7631, 0.7882], ["Al", 0.0747, 0.1082, 0.5487], ["O", 0.2885, 0.8798, 0.6287], ["Zr", 0.9798, 0.3153, 0.597], ["O", 0.0971, 0.9619, 0.8039], ["O", 0.1897, 0.0363, 0.5711], ["Al", 0.5846, 0.3128, 0.7645], ["Zr", 0.7464, 0.6514, 0.6526], ["O", 0.0338, 0.0477, 0.4998], ["O", 0.3448, 0.6827, 0.911], ["Al", 0.213, 0.6301, 0.7019], ["O", 0.0192, 0.4889, 0.607], ["O", 0.2893, 0.2464, 0.4929], ["O", 0.5596, 0.7631, 0.9543], ["O", 0.3014, 0.8912, 0.8838], ["Al", 0.6328, 0.549, 0.8433], ["O", 0.6711, 0.88, 0.7532], ["Zr", 0.0655, 0.1267, 0.8047], ["O", 0.1954, 0.0877, 0.9748], ["O", 0.011, 0.2038, 0.9455], ["Al", 0.6212, 0.7719, 0.7153], ["Zr", 0.5257, 0.9563, 0.7827], ["Zr", 0.394, 0.6885, 0.7818], ["O", 0.5987, 0.1078, 0.9803], ["O", 0.4783, 0.7952, 0.7412], ["O", 0.5711, 0.4168, 0.8767], ["Al", 0.2303, 0.2602, 0.865], ["Al", 0.1613, 0.849, 0.6586], ["O", 0.5994, 0.658, 0.8854], ["O", 0.2015, 0.7343, 0.4903], ["Zr", 0.0172, 0.4428, 0.6782], ["O", 0.973, 0.4084, 0.892], ["O", 0.8741, 0.3313, 0.654], ["O", 0.7216, 0.241, 0.8245], ["Zr", 0.2691, 0.5346, 0.6103], ["O", 0.0723, 0.5269, 0.4881], ["Al", 0.3154, 0.0274, 0.6021], ["Al", 0.9934, 0.4802, 0.7664], ["O", 0.9048, 0.1379, 0.7846], ["O", 0.7018, 0.666, 0.8058], ["O", 0.4603, 0.5034, 0.4929], ["O", 0.4119, 0.0713, 0.8269], ["O", 0.395, 0.4001, 0.6386], ["O", 0.5328, 0.152, 0.7625], ["O", 0.1227, 0.9807, 0.687], ["Zr", 0.3516, 0.1708, 0.7729], ["O", 0.8072, 0.3396, 0.5693], ["O", 0.8492, 0.6939, 0.6047], ["O", 0.2701, 0.4539, 0.9535], ["O", 0.1257, 0.7074, 0.8666], ["Al", 0.937, 0.243, 0.8962], ["Zr", 0.3818, 0.4161, 0.7017], ["O", 0.0309, 0.3634, 0.7324], ["Al", 0.0113, 0.6549, 0.5984], ["Zr", 0.1871, 0.7791, 0.9137], ["Al", 0.7417, 0.0972, 0.8475], ["O", 0.196, 0.4937, 0.6703], ["O", 0.4713, 0.8207, 0.8245], ["O", 0.7422, 0.9826, 0.94], ["Al", 0.8361, 0.4517, 0.9175], ["O", 0.1684, 0.625, 0.5706], ["Al", 0.7922, 0.1936, 0.5487], ["O", 0.7601, 0.2005, 0.4949], ["O", 0.0891, 0.2759, 0.6473], ["O", 0.0656, 0.5957, 0.7275], ["O", 0.0269, 0.561, 0.8134], ["O", 0.6333, 0.6375, 0.4564], ["Al", 0.6955, 0.4443, 0.5791], ["Zr", 0.7893, 0.8224, 0.802], ["O", 0.6892, 0.483, 0.6341], ["O", 0.8765, 0.0987, 0.877], ["O", 0.0016, 0.7686, 0.9361], ["O", 0.6311, 0.1489, 0.8859], ["O", 0.6527, 0.4425, 0.793], ["O", 0.708, 0.5675, 0.547], ["Zr", 0.586, 0.9834, 0.5494], ["O", 0.9773, 0.6966, 0.5433], ["Al", 0.6076, 0.0563, 0.9282], ["Al", 0.4527, 0.4984, 0.5467], ["O", 0.7348, 0.2873, 0.7381], ["O", 0.7934, 0.7614, 0.6976], ["Zr", 0.464, 0.7905, 0.8891], ["O", 0.2038, 0.7843, 0.7075], ["Al", 0.3711, 0.0285, 0.8772], ["O", 0.0728, 0.7388, 0.6386], ["O", 0.3024, 0.2662, 0.7161], ["O", 0.6368, 0.6144, 0.7192], ["Zr", 0.4324, 0.7714, 0.6203], ["Zr", 0.1787, 0.1569, 0.6838], ["Al", 0.2772, 0.2759, 0.5471], ["O", 0.4807, 0.5703, 0.8208], ["O", 0.2223, 0.2365, 0.8116], ["O", 0.8946, 0.5743, 0.6761], ["O", 0.1652, 0.1133, 0.7496], ["O", 0.5228, 0.5237, 0.9608], ["O", 0.3846, 0.197, 0.5774], ["O", 0.891, 0.3991, 0.9763], ["O", 0.4268, 0.6246, 0.58], ["O", 0.5504, 0.3933, 0.5693], ["O", 0.3405, 0.5744, 0.7302], ["Al", 0.1089, 0.647, 0.5198], ["Zr", 0.7015, 0.3353, 0.6739], ["O", 0.1223, 0.2622, 0.5565], ["O", 0.3269, 0.3805, 0.8688], ["Zr", 0.1893, 0.921, 0.7509], ["O", 0.8912, 0.889, 0.9838], ["O", 0.8574, 0.5505, 0.7531], ["O", 0.0805, 0.206, 0.872], ["O", 0.449, 0.9443, 0.586], ["O", 0.3821, 0.87, 0.4602], ["O", 0.9228, 0.7834, 0.7661], ["Al", 0.3773, 0.4507, 0.8212], ["O", 0.5504, 0.0214, 0.4892], ["O", 0.8568, 0.8455, 0.8615], ["O", 0.1507, 0.6644, 0.9761], ["O", 0.7567, 0.5567, 0.9512], ["O", 0.2654, 0.5487, 0.8084], ["Al", 0.6174, 0.624, 0.9384], ["O", 0.6725, 0.8365, 0.5564], ["O", 0.0812, 0.9682, 0.9101], ["O", 0.549, 0.3785, 0.7125], ["O", 0.599, 0.2487, 0.6377], ["O", 0.6827, 0.9773, 0.822], ["O", 0.3258, 0.661, 0.6517], ["O", 0.7903, 0.5165, 0.8666], ["O", 0.7873, 0.3054, 0.9086], ["O", 0.8166, 0.7811, 0.4824], ["O", 0.683, 0.1072, 0.5693], ["Al", 0.1537, 0.6503, 0.8176], ["Al", 0.9146, 0.6777, 0.7236], ["Zr", 0.4234, 0.4284, 0.9242], ["O", 0.9213, 0.3732, 0.8041], ["Zr", 0.9096, 0.9216, 0.9116], ["O", 0.3596, 0.8856, 0.9801], ["O", 0.581, 0.766, 0.657], ["O", 0.4303, 0.3457, 0.7842], ["O", 0.9328, 0.1506, 0.5684], ["Al", 0.6656, 0.2968, 0.8741], ["O", 0.4961, 0.9706, 0.9061], ["Al", 0.8247, 0.2684, 0.7824], ["O", 0.8882, 0.383, 0.4622], ["O", 0.354, 0.9891, 0.7539], ["Zr", 0.7927, 0.7149, 0.5423]]}, "structure_after_r2scan": {"lattice_angstrom": [[11.361, 0.0, 0.0], [0.0, 11.361, 0.0], [0.0, 0.0, 31.808]], "sites_fractional": [["Ge", 0.0557, 0.0574, 0.4474], ["Ge", 0.2206, 0.2093, 0.4456], ["Ge", 0.9923, 0.478, 0.4461], ["Ge", 0.2588, 0.7705, 0.4482], ["Ge", 0.4788, 0.9716, 0.4454], ["Ge", 0.7843, 0.2665, 0.4508], ["Ge", 0.5189, 0.5291, 0.4484], ["Ge", 0.7374, 0.7332, 0.4413], ["Ge", 0.1306, 0.3677, 0.402], ["Ge", 0.3749, 0.1215, 0.4022], ["Ge", 0.1222, 0.8842, 0.4034], ["Ge", 0.3715, 0.6274, 0.4027], ["Ge", 0.6283, 0.3732, 0.407], ["Ge", 0.8854, 0.1257, 0.403], ["Ge", 0.6249, 0.8753, 0.3998], ["Ge", 0.8806, 0.6193, 0.4009], ["Ge", 0.0012, 0.2512, 0.3568], ["Ge", 0.2507, 0.999, 0.3572], ["Ge", 0.0016, 0.7525, 0.3587], ["Ge", 0.2504, 0.4994, 0.3584], ["Ge", 0.5023, 0.2508, 0.3599], ["Ge", 0.7536, 0.0032, 0.3586], ["Ge", 0.4982, 0.7492, 0.3574], ["Ge", 0.749, 0.4966, 0.3588], ["Ge", 0.125, 0.125, 0.3125], ["Ge", 0.375, 0.375, 0.3125], ["Ge", 0.125, 0.625, 0.3125], ["Ge", 0.375, 0.875, 0.3125], ["Ge", 0.625, 0.125, 0.3125], ["Ge", 0.875, 0.375, 0.3125], ["Ge", 0.625, 0.625, 0.3125], ["Ge", 0.875, 0.875, 0.3125], ["Ge", 0.0, 0.0, 0.2679], ["Ge", 0.25, 0.25, 0.2679], ["Ge", 0.0, 0.5, 0.2679], ["Ge", 0.25, 0.75, 0.2679], ["Ge", 0.5, 0.0, 0.2679], ["Ge", 0.75, 0.25, 0.2679], ["Ge", 0.5, 0.5, 0.2679], ["Ge", 0.75, 0.75, 0.2679], ["Ge", 0.125, 0.375, 0.2232], ["Ge", 0.375, 0.125, 0.2232], ["Ge", 0.125, 0.875, 0.2232], ["Ge", 0.375, 0.625, 0.2232], ["Ge", 0.625, 0.375, 0.2232], ["Ge", 0.875, 0.125, 0.2232], ["Ge", 0.625, 0.875, 0.2232], ["Ge", 0.875, 0.625, 0.2232], ["Ge", 0.0, 0.25, 0.1786], ["Ge", 0.25, 0.0, 0.1786], ["Ge", 0.0, 0.75, 0.1786], ["Ge", 0.25, 0.5, 0.1786], ["Ge", 0.5, 0.25, 0.1786], ["Ge", 0.75, 0.0, 0.1786], ["Ge", 0.5, 0.75, 0.1786], ["Ge", 0.75, 0.5, 0.1786], ["Ge", 0.125, 0.125, 0.1339], ["Ge", 0.375, 0.375, 0.1339], ["Ge", 0.125, 0.625, 0.1339], ["Ge", 0.375, 0.875, 0.1339], ["Ge", 0.625, 0.125, 0.1339], ["Ge", 0.875, 0.375, 0.1339], ["Ge", 0.625, 0.625, 0.1339], ["Ge", 0.875, 0.875, 0.1339], ["Ge", 0.9962, 0.0033, 0.0881], ["Ge", 0.2443, 0.2567, 0.0887], ["Ge", 0.9993, 0.5002, 0.0893], ["Ge", 0.2495, 0.7472, 0.0895], ["Ge", 0.5015, 0.0031, 0.0917], ["Ge", 0.7462, 0.2513, 0.0888], ["Ge", 0.4998, 0.5, 0.087], ["Ge", 0.7476, 0.7507, 0.089], ["Ge", 0.1213, 0.3826, 0.041], ["Ge", 0.3739, 0.1268, 0.0498], ["Ge", 0.1187, 0.8694, 0.0467], ["Ge", 0.3729, 0.6253, 0.0424], ["Ge", 0.6203, 0.3694, 0.0412], ["Ge", 0.8663, 0.1273, 0.0424], ["Ge", 0.6201, 0.8782, 0.0461], ["Ge", 0.8822, 0.6334, 0.0448], ["Ge", 0.9767, 0.2676, 0.9981], ["Ge", 0.2607, 0.9879, 0.01], ["Ge", 0.9981, 0.7579, 0.9956], ["Ge", 0.2223, 0.5348, 0.9979], ["Ge", 0.5061, 0.2205, 0.0005], ["Ge", 0.7613, 0.9758, 0.0003], ["Ge", 0.4688, 0.7844, 0.003], ["Ge", 0.775, 0.4849, 0.0063], ["O", 0.2659, 0.1286, 0.8997], ["O", 0.4475, 0.2675, 0.9526], ["O", 0.2888, 0.0964, 0.6515], ["Al", 0.46, 0.2799, 0.609], ["Al", 0.9137, 0.4644, 0.8464], ["O", 0.3007, 0.413, 0.5599], ["Al", 0.1251, 0.095, 0.9261], ["Al", 0.6891, 0.5449, 0.7659], ["O", 0.2149, 0.7491, 0.7903], ["Al", 0.062, 0.0977, 0.5501], ["O", 0.2707, 0.866, 0.6311], ["Zr", 0.9631, 0.3008, 0.5992], ["O", 0.083, 0.9491, 0.8068], ["O", 0.1726, 0.0219, 0.5737], ["Al", 0.5667, 0.299, 0.766], ["Zr", 0.7256, 0.6376, 0.6533], ["O", 0.0247, 0.044, 0.4998], ["O", 0.3316, 0.673, 0.915], ["Al", 0.1956, 0.6158, 0.7034], ["O", 0.0012, 0.4753, 0.6088], ["O", 0.2762, 0.2332, 0.4951], ["O", 0.5509, 0.7522, 0.9566], ["O", 0.2883, 0.8803, 0.8872], ["Al", 0.6166, 0.5336, 0.8454], ["O", 0.6546, 0.8632, 0.7564], ["Zr", 0.0508, 0.1132, 0.8063], ["O", 0.1846, 0.0809, 0.9769], ["O", 0.9992, 0.1949, 0.9487], ["Al", 0.603, 0.7558, 0.7177], ["Zr", 0.5091, 0.9429, 0.785], ["Zr", 0.3774, 0.6738, 0.7838], ["O", 0.5893, 0.0988, 0.9829], ["O", 0.461, 0.7823, 0.744], ["O", 0.5592, 0.4028, 0.8804], ["Al", 0.2175, 0.2458, 0.8671], ["Al", 0.143, 0.8348, 0.6606], ["O", 0.5828, 0.6423, 0.8879], ["O", 0.1907, 0.7358, 0.4945], ["Zr", 0.9983, 0.4302, 0.6798], ["O", 0.959, 0.3951, 0.894], ["O", 0.8564, 0.3186, 0.6562], ["O", 0.7104, 0.2279, 0.8284], ["Zr", 0.2528, 0.5199, 0.6122], ["O", 0.0725, 0.5223, 0.4888], ["Al", 0.2987, 0.0137, 0.6044], ["Al", 0.9753, 0.468, 0.7678], ["O", 0.8864, 0.1224, 0.7894], ["O", 0.6854, 0.6502, 0.8085], ["O", 0.4504, 0.4971, 0.4948], ["O", 0.3986, 0.058, 0.8293], ["O", 0.3763, 0.3847, 0.6404], ["O", 0.5164, 0.1383, 0.7648], ["O", 0.1054, 0.9666, 0.6891], ["Zr", 0.3357, 0.1569, 0.7746], ["O", 0.7889, 0.3216, 0.5724], ["O", 0.8317, 0.6803, 0.6061], ["O", 0.2584, 0.4473, 0.9552], ["O", 0.1113, 0.6932, 0.869], ["Al", 0.9236, 0.2301, 0.8991], ["Zr", 0.3635, 0.4023, 0.7035], ["O", 0.0114, 0.3503, 0.7339], ["Al", 0.9941, 0.6411, 0.5999], ["Zr", 0.173, 0.7677, 0.9157], ["Al", 0.7295, 0.0827, 0.8498], ["O", 0.1787, 0.4796, 0.672], ["O", 0.455, 0.8061, 0.8271], ["O", 0.7299, 0.9671, 0.944], ["Al", 0.823, 0.4397, 0.9194], ["O", 0.1529, 0.6144, 0.5734], ["Al", 0.7789, 0.1775, 0.5501], ["O", 0.7529, 0.1915, 0.496], ["O", 0.0712, 0.2625, 0.6495], ["O", 0.0463, 0.581, 0.7287], ["O", 0.0095, 0.5488, 0.8151], ["O", 0.627, 0.6353, 0.4605], ["Al", 0.6782, 0.4272, 0.5813], ["Zr", 0.7721, 0.8074, 0.804], ["O", 0.671, 0.468, 0.6361], ["O", 0.862, 0.0848, 0.8815], ["O", 0.9871, 0.7558, 0.9396], ["O", 0.6201, 0.1346, 0.8892], ["O", 0.635, 0.427, 0.7957], ["O", 0.6944, 0.5489, 0.5487], ["Zr", 0.5718, 0.9651, 0.5521], ["O", 0.9613, 0.6806, 0.5447], ["Al", 0.5958, 0.042, 0.9311], ["Al", 0.437, 0.4854, 0.5485], ["O", 0.7177, 0.2726, 0.7408], ["O", 0.7698, 0.7449, 0.6996], ["Zr", 0.4507, 0.778, 0.8911], ["O", 0.185, 0.7695, 0.7097], ["Al", 0.3592, 0.0163, 0.8795], ["O", 0.0523, 0.7259, 0.6408], ["O", 0.285, 0.2522, 0.7184], ["O", 0.6149, 0.5986, 0.7226], ["Zr", 0.4147, 0.7578, 0.6219], ["Zr", 0.1614, 0.1428, 0.6853], ["Al", 0.2623, 0.2634, 0.549], ["O", 0.4628, 0.5551, 0.8238], ["O", 0.2072, 0.222, 0.814], ["O", 0.8739, 0.5611, 0.6775], ["O", 0.1476, 0.0988, 0.7514], ["O", 0.5098, 0.5127, 0.9641], ["O", 0.3674, 0.1835, 0.5797], ["O", 0.8826, 0.3916, 0.9793], ["O", 0.4108, 0.6093, 0.5825], ["O", 0.5326, 0.3786, 0.5713], ["O", 0.3214, 0.5593, 0.7325], ["Al", 0.0981, 0.6416, 0.5223], ["Zr", 0.6842, 0.3195, 0.6761], ["O", 0.1085, 0.2504, 0.5591], ["O", 0.3124, 0.3674, 0.8711], ["Zr", 0.1725, 0.907, 0.7526], ["O", 0.8889, 0.8879, 0.9886], ["O", 0.8383, 0.5364, 0.755], ["O", 0.0676, 0.1902, 0.8753], ["O", 0.4333, 0.9314, 0.5891], ["O", 0.3745, 0.8662, 0.4627], ["O", 0.9032, 0.7686, 0.7673], ["Al", 0.359, 0.4365, 0.8229], ["O", 0.5424, 0.0113, 0.4924], ["O", 0.8405, 0.8326, 0.8644], ["O", 0.1447, 0.6619, 0.9801], ["O", 0.7448, 0.5453, 0.9535], ["O", 0.2474, 0.535, 0.811], ["Al", 0.6043, 0.6116, 0.9406], ["O", 0.6482, 0.8125, 0.5606], ["O", 0.0686, 0.955, 0.9141], ["O", 0.5306, 0.3626, 0.7142], ["O", 0.5813, 0.2342, 0.6396], ["O", 0.667, 0.9633, 0.8251], ["O", 0.3073, 0.6469, 0.6536], ["O", 0.7754, 0.5018, 0.869], ["O", 0.7742, 0.2926, 0.913], ["O", 0.8031, 0.7804, 0.4868], ["O", 0.6737, 0.0863, 0.5708], ["Al", 0.1365, 0.6373, 0.8195], ["Al", 0.894, 0.6628, 0.7246], ["Zr", 0.4119, 0.4189, 0.9258], ["O", 0.9058, 0.3597, 0.806], ["Zr", 0.8961, 0.9094, 0.9136], ["O", 0.3547, 0.8801, 0.9838], ["O", 0.5608, 0.7493, 0.6594], ["O", 0.4131, 0.3313, 0.7865], ["O", 0.9196, 0.1367, 0.5699], ["Al", 0.6536, 0.2824, 0.8775], ["O", 0.4835, 0.9574, 0.909], ["Al", 0.8085, 0.2544, 0.7849], ["O", 0.8841, 0.3791, 0.4655], ["O", 0.3369, 0.975, 0.7569], ["Zr", 0.7752, 0.6987, 0.5442]]}, "definitions": "The barrier for holes is the channel's valence edge less the insulator's, and that for electrons is the insulator's conduction edge less the channel's. By our own rule, the glass's valence edge passes over one filled level for every 20 anions, which in oxides usually puts it 0.2 to 0.7 eV under the highest, and with nitrogen can put it further. Its conduction edge passes over up to as many empty levels that are spread over fewer than ten atoms.", "run_times": ["r²SCAN and HSE06 on the channel's crystal in our DFT code (8 atoms): 44 s on 16 vCPUs (Intel Xeon).", "melt, quench and vibrations of the glass with PET-MAD, 6 runs (108 atoms): 985 to 3,198 s each on 4 vCPUs (AMD EPYC, Intel Xeon).", "r²SCAN relaxation of the glass in our DFT code, 6 runs (108 atoms): 69 to 282 s each on 16 vCPUs (AMD EPYC, Intel Xeon).", "levels of the glass in our DFT code, once with HSE06 and twice with dielectric-dependent PBE0, 6 runs (108 atoms): 236 to 320 s each on 16 vCPUs (AMD EPYC).", "melt and quench of the insulator on the channel with PET-MAD, 10 runs (239 atoms): 678 to 1,174 s each on 16 vCPUs (AMD EPYC, Intel Xeon).", "r²SCAN relaxation of the stack in our DFT code, 10 runs (239 atoms): 164 to 613 s each on 16 vCPUs (AMD EPYC, Intel Xeon)."]}